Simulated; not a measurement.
{"fragment": "CH3NC", "formula": "C2H3N", "covered_by": "Si*, 16 in the cell, or 15.3 a nm²", "face": "δ-Ni₂Si(100)", "about": "Part of a network of reactions for the thermal atomic layer deposition of Ni2Si on itself. The slab was cut from the crystal at rev-vdW-DF2's lattice (a = 5.016, b = 3.715, c = 7.040 Å), and is 6.9 Å thick, with its lowest 44% of atoms held and Ni outermost. In rev-vdW-DF2 it had the lowest surface energy, by only 1 to 3%, of 57 endings of 9 low-index faces that aren't polar, each in its smallest cell, at chemical potentials midway between those of the film's equilibria with its two neighbouring solids. In rev-vdW-DF2's tests of this slab with Cl, CO and an adatom, a finer k-mesh than the energies' moved an energy of adsorption by up to 0.007 eV (0.5%), a wider cell (where the site was the same) by 0.009 eV (0.7%), and more held layers by 0.07 eV (5.0%), where the percentages are of those energies' mean size. The film is taken to be this form of the crystal, though it may grow in another, or be amorphous.", "method": "Plane-wave PAW DFT in our DFT code. rev-vdW-DF2 made the structures and vibrations, from starts that learned potentials proposed, and r²SCAN+rVV10, optB88-vdW and RPBE are single points on those structures. optB88-vdW is close kin to rev-vdW-DF2, so their agreement shows little. RPBE has no dispersion, so it binds large fragments too weakly, to the slab and to each other. A star marks what is adsorbed. Energies are electronic, with no zero-point energy unless they say so. PET-MAD ran with D3 dispersion. The slab is Ni48Si24, with its lowest 32 atoms held, in a cell of 1.05 nm² by 25 Å, with a dipole correction. Its k-mesh is 2×2 shifted for structures and 3×3 for energies, which are extrapolated from a Gaussian smearing of 0.2 eV. Each energy had a search for lower electronic states. rev-vdW-DF2's also tested for a magnet, and the other methods have spin only where it found one. In a bond or a structure the slab's atoms are marked (s) and the layer's (l), and z is from the slab's highest atom under the layer alone. Atoms count as bonded within 1.22 times the sum of their covalent radii plus 0.1 Å, and hollows of different stacking aren't told apart. Wavenumbers are with the slab held still, so by the reduced mass the stretch of a bond to one of its atoms is too low, by up to about half where that atom is much the lighter. The layer is held still too, so the stretch of a heavy atom's bond to one of its light atoms can be several times too low. The layer serves as the surface. Its atoms stay near their places in the lowest arrangement found in which all touch the slab, and none of the slab's moves by over about 1.8 Å. Each energy is taken against that layer alone. Whatever the equation names is added to the whole layer. Whether such a layer would form, or last at a process's temperature, isn't tested here.", "the_layer_alone_in_rev-vdW-DF2": {"copies_by_their_bonds": {"Si to 3 Ni and 2 Si": 5, "Si to 1 Ni": 4, "Si to 2 Ni": 3, "Si to 2 Ni and 1 Si": 2, "Si to 3 Ni and 3 Si": 1, "Si to 3 Ni": 1}, "contacts_of_bonding_length_between_copies": {"Si–Si": 23}}, "known_errors": ["Against 9 binding energies of H, O and small molecules on Ru, Rh and Ir, derived from measurements, the mean absolute error was 0.33 eV (29% of the mean size) in rev-vdW-DF2, 0.49 (43%) in r²SCAN+rVV10, 0.33 (29%) in optB88-vdW and 0.29 (25%) in RPBE. In rev-vdW-DF2, all of them were too strong. RPBE's error is mostly that of NH₃ and two alkanes, which it binds too weakly or not at all. In rev-vdW-DF2, 7 differences between them of over 0.2 eV (0.61 on average) were 25% off, and 100% had the right sign. So rev-vdW-DF2 missed our pass mark (0.2 eV and 25%, with differences under 50% off and 85% right in sign). Trends between faces are barely tested. No measured case had a halogen, a precursor or a large ligand, or was on Mo or a compound.", "That check is of clean faces. Among spectators only two values were checked, water's binding among O on Ru and CO's barrier to burning among O on Rh (with 0.44 of a layer, against the measured 0.5), and the mean absolute error was 0.18 eV (20% of the mean size) in rev-vdW-DF2, 0.33 (37%) in r²SCAN+rVV10, 0.18 (21%) in optB88-vdW and 0.27 (30%) in RPBE. These are too few for a pass.", "A lower arrangement may exist. A fragment that is no step's reactant has seldom had such a start.", "Of 161 random states and tops on covered faces, a search twice as long from another seed found one lower by over 0.1 eV for 29 (18%), by 1.12 eV at most, and only a higher one for 25. It found one for 1 of the 2 that had none.", "In 14 random cases with no spin in the narrower cells, VASP's r²SCAN+rVV10 gave the saddles' heights over their two ends within 0.008 eV of this program's on average (1.0% of their mean size), and 0.04 eV at worst."], "search": "The learned potential PET-MAD relaxed 112 starts, and then 64 changes to the lowest. Another learned potential relaxed the lowest again, with more starts. DFT relaxed 5 of the proposed structures.", "reaction": "2 CH4(g) + NH3(g) → CH3NC* + 4 H2(g)", "its_energy_eV": {"covered": {"rev-vdW-DF2": 2.71, "r²SCAN+rVV10": 3.07, "optB88-vdW": 2.64, "RPBE": 3.74, "range": "1.10 eV, 36% of their mean size (0.43 eV without RPBE)", "signs": "agree"}, "clean": {"rev-vdW-DF2": 2.43, "r²SCAN+rVV10": 2.67, "optB88-vdW": 2.4, "RPBE": 3.26}}, "rise_from_the_clean_face_eV": {"rev-vdW-DF2": 0.28, "r²SCAN+rVV10": 0.4, "optB88-vdW": 0.24, "RPBE": 0.49, "range": "0.25 eV, 71% of their mean size (0.16 eV without RPBE)", "signs": "agree"}, "in_rev-vdW-DF2": {"bonded": "C to 2 Si; N to 1 Si", "bonded_on_the_clean_face": "C to 1 Ni; N to 1 Ni", "bonds_to_the_slab_Å": {"C1–Si(l)": [1.86, 1.88], "N2–Si(l)": [1.86]}, "own_bonds_Å": {"C1–N2": 1.34, "N2–C3": 1.47, "C3–H4": 1.1, "C3–H5": 1.1, "C3–H6": 1.1}, "bader_charge_e": -1.8, "bader_charges_e": {"C1": -0.83, "N2": -1.38, "C3": 0.31, "H4": 0.03, "H5": 0.03, "H6": 0.03}, "work_function_eV": {"the_layer_alone": 4.84, "with_it": 4.4}, "structure_Å": "C1 0.00 0.00 2.06; N2 0.56 -0.99 2.78; C3 0.18 -1.17 4.19; H4 0.65 -2.08 4.58; H5 0.53 -0.29 4.76; H6 -0.91 -1.25 4.30; Si(l) 0.83 0.68 0.54; Si(l) -1.77 0.56 1.80; Si(l) 1.11 -2.40 1.69"}, "run_times": ["a search for a fragment's layers with the learned potential PET-MAD (97 atoms): 3,870 s on 16 vCPUs (AMD EPYC).", "anneals by molecular dynamics, and relaxations with a learned potential, and not DFT (88 atoms): 92 s on one shared H100.", "relaxations with a learned potential, and not DFT, 2 runs (88 to 94 atoms): 1 to 26 s each on one shared H100.", "rev-vdW-DF2 relaxation of a slab in our DFT code, 10 runs (88 to 94 atoms): 44 to 389 s each on 16 vCPUs (AMD EPYC, Intel Xeon).", "rev-vdW-DF2 single point on a slab in our DFT code, with a search for lower electronic states, 4 runs (88 to 94 atoms): 24 to 1,283 s each on 16 vCPUs (AMD EPYC, Intel Xeon).", "a search for a fragment's poses with the learned potential PET-MAD (94 atoms): 1,039 s on 16 vCPUs (Intel Xeon).", "r²SCAN+rVV10 single point on a slab in our DFT code, with a search for lower electronic states, 2 runs (88 to 94 atoms): 180 to 201 s each on 16 vCPUs (AMD EPYC).", "optB88-vdW single point on a slab in our DFT code, with a search for lower electronic states, 2 runs (88 to 94 atoms): 46 to 54 s each on 16 vCPUs (AMD EPYC).", "RPBE single point on a slab in our DFT code, with a search for lower electronic states, 2 runs (88 to 94 atoms): 42 to 101 s each on 16 vCPUs (AMD EPYC, Intel Xeon).", "rev-vdW-DF2 force constants of an adsorbate by finite differences in our DFT code (94 atoms): 685 s on 16 vCPUs (AMD EPYC)."]}